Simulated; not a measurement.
{"formula": "LaMg2In2", "space_group": "I4/mmm", "property": "orbital make-up of the electronic states", "method": {"name": "r²SCAN, with Löwdin's projections of the states", "program": "our DFT code", "known_error": "In our tests on 61 crystals, our DFT code and VASP agreed within 0.05 eV on a centre and 1 point on a share nine times in ten, but another choice of orbitals often changes a share by 10 to 60% of itself, and typically moves a centre by 0.1 eV, or by 0.3 for an early metal's d and 0.7 for a metal's p."}, "notes": ["Our DFT code projects the states on free atoms' orbitals, made orthogonal by Löwdin's method, and our own script averages over energy, so counts and shares are approximate.", "A shell's centre is the mean energy of the middle 80% of its filled states, over all its element's atoms, and its marks are the means around their 10% and 90% points. Its count includes its share of the bonds, so a formally empty shell has one too.", "Energies are from the Fermi level, and states are counted down to −12 eV, or −17 for La 5d, In 5s and In 5p. A shell may have gaps between its marks, so its centre is a mean and needn't be a level. Weight in a distant band can pull a mark far out, and the centre too.", "Densities of states are of both spins, and are converged to about 5%, except beside narrow peaks and in dips. Those at the Fermi level are averaged over about 0.1 eV, so beside a steep edge they take in its tail.", "The rest of the states lies in shells that aren't named, such as most elements' outer s, or in no orbital, as between the atoms. Most metals' empty p shells aren't projected on, so their neighbours' counts and shares take in part of that weight.", "The d shell of La is wide enough to take in part of the neighbours' states, so its weight in the filled states and at the Fermi level can be too high.", "The f shell of La is empty in the free atom, so its count is mixed in from other states, and its weight in the filled states and at the Fermi level depends much on the projection.", "These states are calculated without spin–orbit coupling, which would split In 5p."], "structure": {"cell": {"a": 4.606, "c": 12.564}, "sites": [["La", "2a", 0, 0, 0], ["Mg", "4d", 0, 0.5, 0.25], ["In", "4e", 0, 0, 0.3899]], "relaxed_in": "r²SCAN", "starting_structure": "a calculated one from the Open Quantum Materials Database"}, "values": {"filled_shells": {"La 5d": {"electrons_per_atom": 2.1, "centre_eV": -1.68, "lower_mark_eV": -5.5, "upper_mark_eV": -0.3}, "La 4f": {"electrons_per_atom": 0.1, "centre_eV": -1.13, "lower_mark_eV": -3.5, "upper_mark_eV": -0.2}, "In 5s": {"electrons_per_atom": 1.3, "centre_eV": -5.87, "lower_mark_eV": -7.3, "upper_mark_eV": -2.5}, "In 5p": {"electrons_per_atom": 3.0, "centre_eV": -1.92, "lower_mark_eV": -4.7, "upper_mark_eV": -0.6}}, "states_at_the_fermi_level_per_eV_per_atom": 0.31, "mean_states_per_eV_per_atom_in_ranges_from_the_fermi_level": {"−1.5 to 0 eV": 0.62, "−0.3 to 0 eV": 0.33, "0 to 0.3 eV": 0.31, "0 to 1.5 eV": 0.61}, "shares_at_the_fermi_level_percent": {"La 5d": 47, "In 5p": 38, "La 4f": 4, "In 5s": 2, "the rest": 10}, "states_at_the_fermi_level_per_eV_per_atom_of_its_element": {"La 5d": 0.72, "La 4f": 0.058, "In 5s": 0.013, "In 5p": 0.29}}, "ground_state": {"method": "r²SCAN", "program": "our DFT code", "energy_above_hull_meV_per_atom": 0, "magnetic_order": "none"}, "notes_on_the_results": {"notes": ["Within 1.5 eV of the Fermi level the density of states, per eV and atom and averaged over about 0.1 eV, is highest (2.69) at the upper end of that range. Within 1.5 eV of the Fermi level it is lowest (0.31) at the Fermi level."]}, "run_times": {"this_property": ["Our DFT code, r²SCAN single point with density of states (5 atoms, 8×8×8 k-mesh, 15×15×15 k-mesh for the density of states): 34 s on 4 vCPUs (AMD EPYC)."]}}